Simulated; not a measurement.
{"series": "CCHCHCHCC*, on the clean faces of conductors", "what_changes": "the face", "about": "These values are gathered from the members' own records, and the series may have further members that aren't given here. A pair of members is compared in the methods that have both. The methods disagree on it if two put it in opposite orders, each by more than any stated margin, and it's otherwise too close to tell if one is within that margin. Signs are counted likewise. A percentage is null where the mean size is within the margin. Agreement between methods doesn't show that they're right.", "quantities": [{"quantity": "the energy of 6 CH4(g) → CCHCHCHCC* + 10.5 H2(g), in eV", "methods_and_checks": ["Plane-wave PAW DFT. rev-vdW-DF2 made the structures and vibrations, from starts that learned potentials proposed, and r²SCAN+rVV10, optB88-vdW and RPBE are single points on those structures. optB88-vdW is close kin to rev-vdW-DF2, so their agreement shows little, and RPBE has no dispersion, so it binds large fragments too weakly. A star marks what is adsorbed. Each fragment is alone in its cell on a clean face, where a film that grows is crowded and rough. Energies are electronic, with no zero-point energy unless they say so. Against 9 binding energies of H, O and small molecules on Ru, Rh and Ir, derived from measurements, the mean absolute error was 0.33 eV (29% of the mean size) in rev-vdW-DF2, 0.49 (43%) in r²SCAN+rVV10, 0.33 (29%) in optB88-vdW and 0.29 (25%) in RPBE. In rev-vdW-DF2, all of them were too strong. RPBE's error is mostly that of NH₃ and two alkanes, which it binds too weakly or not at all. In rev-vdW-DF2, 7 differences between them of over 0.2 eV (0.61 on average) were 25% off, and 100% had the right sign. So rev-vdW-DF2 missed our pass mark (0.2 eV and 25%, with differences under 50% off and 85% right in sign). Trends between faces are barely tested. No measured case had a halogen, a precursor or a large ligand, or was on Mo or a compound."], "members": [{"member": "Al₃Sc(111)", "rev-vdW-DF2": 7.89, "r²SCAN+rVV10": 8.92, "optB88-vdW": 7.66, "RPBE": 9.48}, {"member": "Al₃Ti(110)", "rev-vdW-DF2": 8.13, "r²SCAN+rVV10": 9.24, "optB88-vdW": 8.0, "RPBE": 10.07}, {"member": "C54-TiSi₂(131)", "rev-vdW-DF2": 6.49, "r²SCAN+rVV10": 7.38, "optB88-vdW": 6.45, "RPBE": 8.58}, {"member": "Cu(111)", "rev-vdW-DF2": 9.45, "r²SCAN+rVV10": 10.08, "optB88-vdW": 9.37, "RPBE": 11.05}, {"member": "Ir(100)", "rev-vdW-DF2": 5.5, "r²SCAN+rVV10": 6.04, "optB88-vdW": 5.8, "RPBE": 7.62}, {"member": "Ir(111)", "rev-vdW-DF2": 6.27, "r²SCAN+rVV10": 6.93, "optB88-vdW": 6.34, "RPBE": 8.01}, {"member": "Ir(211)", "rev-vdW-DF2": 5.71, "r²SCAN+rVV10": 6.24, "optB88-vdW": 6.03, "RPBE": 7.91}, {"member": "Mo(111)", "rev-vdW-DF2": 4.67, "r²SCAN+rVV10": 5.4, "optB88-vdW": 4.89, "RPBE": 6.78}, {"member": "Mo(321)", "rev-vdW-DF2": 4.39, "r²SCAN+rVV10": 5.07, "optB88-vdW": 4.61, "RPBE": 6.56}, {"member": "Pt(111)", "rev-vdW-DF2": 6.86, "r²SCAN+rVV10": 7.42, "optB88-vdW": 6.96, "RPBE": 8.7}, {"member": "Rh(100)", "rev-vdW-DF2": 5.6, "r²SCAN+rVV10": 6.19, "optB88-vdW": 5.76, "RPBE": 7.57}, {"member": "Rh(111)", "rev-vdW-DF2": 6.35, "r²SCAN+rVV10": 7.04, "optB88-vdW": 6.39, "RPBE": 8.09}, {"member": "Rh(211)", "rev-vdW-DF2": 5.54, "r²SCAN+rVV10": 6.1, "optB88-vdW": 5.78, "RPBE": 7.79}, {"member": "Ru(0001)", "rev-vdW-DF2": 5.61, "r²SCAN+rVV10": 6.25, "optB88-vdW": 5.82, "RPBE": 7.75}, {"member": "Ru(10-15)", "rev-vdW-DF2": 4.84, "r²SCAN+rVV10": 5.51, "optB88-vdW": 5.07, "RPBE": 7.06}, {"member": "RuAl(100)", "rev-vdW-DF2": 8.76, "r²SCAN+rVV10": 9.92, "optB88-vdW": 8.65, "RPBE": 10.53}, {"member": "RuAl(110)", "rev-vdW-DF2": 6.46, "r²SCAN+rVV10": 7.22, "optB88-vdW": 6.5, "RPBE": 8.06}, {"member": "TiSi(210)", "rev-vdW-DF2": 7.34, "r²SCAN+rVV10": 8.4, "optB88-vdW": 7.33, "RPBE": 9.43}, {"member": "tetragonal WSi₂(112)", "rev-vdW-DF2": 7.51, "r²SCAN+rVV10": 8.38, "optB88-vdW": 7.46, "RPBE": 9.29}, {"member": "β-Mo₂N(001)", "rev-vdW-DF2": 5.75, "r²SCAN+rVV10": 6.63, "optB88-vdW": 5.79, "RPBE": 7.77}], "agreement": {"margin": 0.05, "all methods but RPBE": {"on_each_member's_sign": {"agree": 20, "disagree": 0}, "on_each_pair's_order": {"agree": 173, "disagree": 1, "too_close_to_tell": 16}}, "all methods": {"on_each_member's_sign": {"agree": 20, "disagree": 0}, "on_each_pair's_order": {"agree": 170, "disagree": 3, "too_close_to_tell": 17}}, "r²SCAN+rVV10 against rev-vdW-DF2": {"on_each_member's_sign": {"agree": 20, "disagree": 0}, "on_each_pair's_order": {"agree": 182, "disagree": 0, "too_close_to_tell": 8}, "mean_difference": 0.762, "mean_absolute_difference_as_percent_of_the_mean_size": 11.8, "mean_absolute_difference_in_changes_between_members_as_percent_of_their_mean_size": 14.5}, "optB88-vdW against rev-vdW-DF2": {"on_each_member's_sign": {"agree": 20, "disagree": 0}, "on_each_pair's_order": {"agree": 177, "disagree": 0, "too_close_to_tell": 13}, "mean_difference": 0.077, "mean_absolute_difference_as_percent_of_the_mean_size": 2.2, "mean_absolute_difference_in_changes_between_members_as_percent_of_their_mean_size": 11.6}, "RPBE against rev-vdW-DF2": {"on_each_member's_sign": {"agree": 20, "disagree": 0}, "on_each_pair's_order": {"agree": 177, "disagree": 2, "too_close_to_tell": 11}, "mean_difference": 1.95, "mean_absolute_difference_as_percent_of_the_mean_size": 30.2, "mean_absolute_difference_in_changes_between_members_as_percent_of_their_mean_size": 16.5}}}]}